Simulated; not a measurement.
{"formula": "WRuRhPt", "space_group": "Pmmm", "property": "optical response and colour of a metal", "method": {"name": "r²SCAN", "program": "dft", "known_error": "In our tests on 21 metals, its reflectance near 633 nm missed the measured one by 4 percentage points in the median, but by 19 to 28 in copper, TiN and AuAl₂, and in an earlier test by 38 in VN."}, "notes": ["The spectrum is that of independent particles, without local fields or spin–orbit coupling. The free electrons' damping isn't calculated, but taken as 0.1 eV. The transitions between bands are smeared by 0.1 eV, and their lifetimes, which would smooth peaks and dips, are left out.", "A reflectance is a flat surface's at normal incidence, and the colour is that of its mirror reflection in daylight. They and ε are means over polarisations. The film is free-standing and has that mean ε, and the sunlight is AM1.5G. The sphere is far smaller than the wavelength, and a value for a range is a mean over photon energy.", "The lowest plasmon is taken as the first energy at which ε₁ rises through zero with an ε₂ under 2, or under 5 if that zero is sharp."], "structure": {"cell": {"a": 3.777, "b": 3.848, "c": 3.964}, "sites": [["W", "1a", 0, 0, 0], ["Ru", "1f", 0.5, 0.5, 0], ["Rh", "1d", 0.5, 0, 0.5], ["Pt", "1g", 0, 0.5, 0.5]], "relaxed_in": "r²SCAN", "starting_structure": "a calculated one from the Alexandria database"}, "values": {"unscreened_plasma_energy_of_free_electrons_eV": 5.36, "least_unscreened_plasma_energy_over_polarisations_eV": 5.17, "polarisation_of_plasmon_and_onset": "none, as they are those of the mean ε", "lowest_plasmon_eV": null, "interband_onset_eV": null, "reflectance_percent": {"450 nm": 66, "550 nm": 67, "633 nm": 67, "650 nm": 67}, "permittivity_at_633_nm": {"ε1": -0.38, "ε2": 48}, "interband_ε2": {"0.5 eV": 48, "0.75 eV": 52, "1 eV": 59, "1.25 eV": 65, "1.5 eV": 51, "2 eV": 47, "3 eV": 31, "5 eV": 8.7}, "plasmonic_quality_−ε1/ε2_at_633_nm": 0.01, "colour_CIELAB": {"L*": 85, "a*": 0, "b*": 0, "C*": 0}, "sunlight_absorbed_by_an_opaque_piece_percent": 32, "daylight_through_a_10_nm_film_percent": 8, "width_of_hyperbolic_range_eV": 0.0, "absorption_of_a_small_sphere_in_water_um2_per_um3": {"400 to 700 nm": 6.7, "700 to 1350 nm": 2.5}, "mean_interband_ε2_from_800_to_2500_nm": 56}, "ground_state": {"method": "r²SCAN", "program": "dft", "energy_above_hull_meV_per_atom": 78, "magnetic_order": "none"}, "notes_on_the_results": {"notes": ["The free electrons' plasma energy is 5.36 eV (5.2 along a, 5.3 along b and 5.6 along c). The mean ε₁ first rises through zero at 0.70 eV, but with an ε₂ of 60 that is too damped to count as a plasmon. The mean ε has no plasmon up to 24 eV.", "Up to 8 eV, the mean ε₂ of the transitions between bands has a local peak of 68 at 1.2 eV. It is already over 1 at 0.3 eV, the lowest energy that is looked at, so no onset is given.", "At 633 nm, by axis, ε is −0.77 + 54i along a, −8.0 + 53i along b and 7.6 + 39i along c. Depending on the polarisation, it reflects 68% along a, 70% along b and 61% along c, a contrast of 9 points.", "The absorption of a small sphere of it in water has no strong, clear peak between 0.5 and 5 eV, but rises to 41 μm² per μm³ by 5 eV. The sphere's plasmon needs ε₁ near −3.5 and a small ε₂.", "From 1.78 eV to 2.46 eV, ε₁ is negative for one polarisation and positive for another, and that is the widest of several such stretches. But to count as hyperbolic it has to be larger in size than ε₂ in both, and no such range is 0.05 eV wide. Within that stretch it comes nearest at 2.02 eV, where ε is −2.2 + 53i along a, −9.2 + 50i along b and 6.9 + 39i along c."]}, "run_times": {"this_property": ["r²SCAN single point with independent-particle optics (4 atoms, 1,024 k-points, 75 bands, k·p interpolation between the k-points): 2.1 min on 4 vCPUs (Intel Xeon)."]}}